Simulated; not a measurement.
{"formula": "MgCuBi", "space_group": "F-43m", "property": "phonon-limited electrical resistivity", "method": {"name": "Harmonic phonons and their coupling to the electrons by linear response in PBEsol, with spin–orbit coupling, and then the Boltzmann equation, whose result our own script scales to the converged plasma energy", "program": "dft", "known_error": "In our tests on 16 heavy metals it gave 0.6 to 1.3 times the measured resistivities, and typically 0.85 times."}, "notes": ["The mesh of phonons stands for a supercell 13 Å wide. The electrons' smearing of 0.4 eV, with which the phonons were calculated, can hide a weak charge-density wave. For the sums over the Fermi surface, the phonons and their coupling were interpolated onto a much denser mesh.", "The wire is a square one along an edge of the cubic cell, whose walls scatter every electron diffusely. Wires in other directions may differ: in our two tests on cubic metals, they gave up to 7% more in NiAl, and about twice as much in ReO₃.", "In our tests on 19 superconductors, which were without spin–orbit coupling, λ in PBEsol missed the value inferred from experiment by a factor of 1.4 on average.", "It's in PBEsol since we don't run r²SCAN's linear response with spin–orbit coupling."], "caution": "Some of these results are doubtful; see the notes after them.", "values": {"resistivity_300K_microohm_cm": 18, "resistivity_rise_300K_percent_per_K": 0.35, "resistivity_77K_microohm_cm": 3.4, "resistivity_of_8nm_wire_along_best_of_three_axes_300K_microohm_cm": 37, "current_weighted_mean_free_path_300K_nm": 19, "drude_lifetime_300K_fs": 25, "electronic_thermal_conductivity_by_wiedemann_franz_300K_W_per_m_K": 42, "plasma_energy_eV": 3.4, "root_mean_square_fermi_speed_1e6_m_per_s": 0.73, "states_of_both_spins_at_fermi_level_per_eV_per_atom": 0.17, "electron_phonon_coupling_lambda": 0.18, "transport_electron_phonon_coupling": 0.17, "phonon_energy_below_which_half_of_the_transport_coupling_lies_meV": 9.9, "phonon_energy_below_which_half_of_the_resistivity_at_77K_lies_meV": 8.6}, "structure": {"cell": {"a": 6.36}, "sites": [["Mg", "4a", 0, 0, 0], ["Cu", "4c", 0.25, 0.25, 0.25], ["Bi", "4b", 0.5, 0.5, 0.5]], "relaxed_in": "r²SCAN", "starting_structure": "a calculated one from the Materials Project"}, "ground_state": {"method": "r²SCAN", "program": "dft", "energy_above_hull_meV_per_atom": 29, "magnetic_order": "none"}, "notes_on_the_results": {"notes": ["The values aren't for the structure given, but for the one to which it relaxes again in PBEsol without spin–orbit coupling, where its volume is 1.1% smaller.", "In μΩ cm, the resistivity is 1207 times the transport coupling, λ_tr, over the square of the plasma energy in eV, times 0.98 for how fully 300 K excites the phonons, and times 0.99 for the rest: the current favours the states that scatter least, and the bands change within kT of the Fermi level. The rise with temperature and the value at 77 K are by Ziman's formula, which at 77 K lay 10 to 80% above the full Boltzmann equation in our tests.", "The mean free path isn't scaled to the converged plasma energy, and its convergence with the mesh for the Fermi surface wasn't checked. With an eighth of the points on the mesh for the Fermi surface, the resistivity comes out 3% higher, and the wire's differs by 2%. The full mesh's density of states is within 3% of the converged one. The phonons' own mesh wasn't refined. The phonons were calculated directly at none of the wavevectors that would double the primitive cell, so an instability there could be missed."]}, "run_times": {"this_property": ["PBEsol single point (3 atoms, 5×5×5 k-mesh): 4 s on 4 vCPUs (AMD EPYC).", "PBEsol relaxation, 2 runs (3 atoms, 4 steps): 6 s (9×9×9 k-mesh) and 10 s (15×15×15 k-mesh) on 4 vCPUs (AMD EPYC).", "PBEsol+SOC DFPT electron–phonon coupling with its ground state, Boltzmann resistivity and Eliashberg equations (3 atoms, 9×9×9 k-mesh, 3×3×3 q-mesh, 22×22×22 fine k- and q-mesh): 5.2 min on 60 vCPUs (AMD EPYC).", "Together these used 5.2 vCPU-hours."]}}